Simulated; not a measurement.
{"formula": "Cs3PbF6", "space_group": "P2_1/c", "property": "magnetic ground state among collinear orders", "method": {"name": "r²SCAN", "program": "dft", "known_error": "On insulators without a U in our tests, it told rightly whether a magnet has a net moment or is an antiferromagnet in 124 of 135, missed measured ordered moments by 0.4 μB on average, and gave an order to 9 of 22 that really have none. Its competing phases and elements may have used any of our builds. Put on one zero, their energies agreed within 0.13 meV per atom in nine of ten, but about one magnetic run in fifty ended in another state."}, "notes": ["The moments are spins alone, and a site's is that within a sphere whose radius is about 0.4 of its atom's shortest bond.", "A label such as F1 counts that element's sites, in the structure's order.", "The values with spin–orbit coupling rest on a further run, with no atom moved and the spins started along c. All the others leave it out."], "caution": "Some of these results are doubtful; see the notes after them.", "structure": {"cell": {"a": 6.926, "b": 7.177, "c": 12.028, "beta": 125.15}, "sites": [["Cs", "2a", 0, 0, 0], ["Cs", "4e", 0.2337, 0.0456, 0.7485], ["Pb", "2d", 0.5, 0, 0.5], ["F", "4e", 0.1965, 0.1774, 0.457], ["F", "4e", 0.2654, 0.7465, 0.4362], ["F", "4e", 0.3839, 0.0484, 0.2849]], "relaxed_in": "r²SCAN", "starting_structure": "a calculated one from the Alexandria database"}, "values": {"magnetic_order": "antiferromagnetic", "kind_of_order_is_decided_in_this_method": false, "net_moment_μB_per_formula_unit": 0.0, "site_moments_μB": {"Pb": [0.17, -0.17], "F1": [0.1, -0.1], "F2": [0.1, -0.1], "F3": [0.1, -0.1]}, "with_spin_orbit": {"sizes_of_spin_moments_μB": {"Pb": 0.18}}, "without_it_on_the_same_k_points": {"sizes_of_spin_moments_μB": {"Pb": 0.17}}, "list_of_orders": [{"order": "the ground state's order (spins opposed in all of the Pb–Pb pairs at 6.93 Å, half at 7.00 Å and none at 7.18 Å)", "energy_meV_per_magnetic_atom": -0.4}, {"order": "spins opposed in none of the Pb–Pb pairs at 6.93 Å, half at 7.00 Å and all at 7.18 Å", "energy_meV_per_magnetic_atom": -0.3}, {"order": "spins opposed in none of the Pb–Pb pairs at 6.93 Å, half at 7.00 Å and none at 7.18 Å", "energy_meV_per_magnetic_atom": -0.1}, {"order": "spins opposed in all of the Pb–Pb pairs at 6.93 Å, half at 7.00 Å and all at 7.18 Å", "energy_meV_per_magnetic_atom": -0.1}, {"order": "parallel spins", "energy_meV_per_magnetic_atom": 0}]}, "ground_state": {"method": "r²SCAN", "program": "dft", "energy_above_hull_meV_per_atom": 41}, "notes_on_the_results": {"notes": ["By their coarse meshes of k-points, the list's energies can be several meV off.", "The magnetic order is undecided, since the lowest states are too close to rank with confidence. One of them has a net moment of 1.0 μB per formula unit, and the values are for another. Spins are parallel out to 3.90 Å, and opposed in all of the F1–F2 pairs at 3.93 Å and in all of the F2–F3 pairs at 3.94 Å. With its spins parallel, the net moment is 1.00 μB per formula unit, which counts the spin outside the spheres too.", "This is the lowest state found from nine collinear starts. The list's distances and energies, per Pb or F atom, are from rougher runs with fewer k-points, on the structure relaxed from parallel spins. With the full k-points, and relaxed only where that promised a gain, this state lies 0.4 meV per Pb or F atom below parallel spins. Relaxing this order promised next to no gain, so its structure is the one to which the parallel start relaxed. The gap depends on the order: in r²SCAN and on the same k-points, another state, with a net moment of 1.0 μB per formula unit, has a gap that is 0.25 eV narrower. The list leaves out further states, from −0.1 up.", "The ground state's band edges weren't searched for again with spin–orbit coupling, so its gap with that may be too wide.", "Where a spin is spread over several atoms, as here, the gap in r²SCAN was typically about half of HSE06's in our tests.", "By the formula's charges, its Pb has a partly filled s shell, so in the real crystal those ions may split into two valences, and have no moments. In our tests the lowest forms of BaBiO₃, SrBiO₃ and BiO₂ had two Bi sites and no moments."]}}